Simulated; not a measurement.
{"formula": "Ni3FeSn2(PO4)6", "space_group": "R3", "property": "electric field gradients and quadrupole couplings", "method": {"name": "r²SCAN+U (U = 2.4 eV on Ni and 2.5 eV on Fe)", "program": "our DFT code", "known_error": "In our tests on 74 crystals, none a known magnet or with a U, 83 quadrupole couplings lay typically 10% from the measured ones, but small ones can be far off, and in four salts with nearly degenerate d orbitals Fe's Mössbauer splittings were mostly 1.6 to 3 times too large."}, "notes": ["The gradients are for atoms at rest. Vzz is the tensor's principal value of largest size. A coupling is the size of eQVzz/h, for the isotope's tabulated quadrupole moment Q (Stone, IAEA, INDC(NDS)-0833, 2021). A site's number counts its element's sites in the structure's order.", "Spin–orbit coupling is left out, which can move the gradients at and beside Sn. In our tests it moved some heavy elements' by next to nothing, and Bi's in Bi₂Se₃ by over half.", "The gradients are those of the magnetic state, whose order, uneven filling of the orbitals or slight distortion can give a site a gradient or an asymmetry that the structure's symmetry forbids. Where it makes a site's atoms differ, the largest is given. An NQR line leaves out the hyperfine field of that order, which would split it.", "The remaining notes are on the crystal's structure and ground state.", "r²SCAN+U can choose the wrong magnetic order, or give one to a crystal that really has none."], "caution": "Some of these results are doubtful; see the notes after them.", "structure": {"cell": {"a": 8.61, "c": 20.279}, "sites": [["Ni", "3a", 0, 0, 0], ["Ni", "3a", 0, 0, 0.2065], ["Ni", "3a", 0, 0, 0.4992], ["Fe", "3a", 0, 0, 0.7023], ["Sn", "3a", 0, 0, 0.3535], ["Sn", "3a", 0, 0, 0.8534], ["P", "9b", -0.0006, 0.7031, 0.1032], ["P", "9b", 0.0363, 0.3687, 0.2683], ["O", "9b", -0.0059, 0.8243, 0.4256], ["O", "9b", 0.0068, 0.1762, 0.2818], ["O", "9b", 0.0053, 0.8326, 0.7794], ["O", "9b", 0.0052, 0.7978, 0.1659], ["O", "9b", 0.0143, 0.2065, 0.6633], ["O", "9b", 0.1366, 0.679, 0.708], ["O", "9b", 0.1375, 0.4531, 0.2065], ["O", "9b", 0.1648, 0.4903, 0.5917]], "relaxed_in": "r²SCAN+U (U = 2.4 eV on Ni and 2.5 eV on Fe)", "starting_structure": "a calculated one from the Alexandria database"}, "values": {"sites": {"Ni1": {"Vzz_1e21_V_per_m2": -0.52, "asymmetry": 0.0, "isotope": "61Ni", "quadrupole_coupling_size_MHz": 2.04, "highest_NQR_line_MHz": 1.02}, "Ni2": {"Vzz_1e21_V_per_m2": -0.33, "asymmetry": 0.0, "isotope": "61Ni", "quadrupole_coupling_size_MHz": 1.28, "highest_NQR_line_MHz": 0.642}, "Ni3": {"Vzz_1e21_V_per_m2": 0.57, "asymmetry": 0.0, "isotope": "61Ni", "quadrupole_coupling_size_MHz": 2.22, "highest_NQR_line_MHz": 1.11}, "Fe": {"Vzz_1e21_V_per_m2": 3.43, "asymmetry": 0.0}, "Sn1": {"Vzz_1e21_V_per_m2": -5.98, "asymmetry": 0.0}, "Sn2": {"Vzz_1e21_V_per_m2": -6.87, "asymmetry": 0.0}, "P1": {"Vzz_1e21_V_per_m2": 3.8, "asymmetry": 0.98}, "P2": {"Vzz_1e21_V_per_m2": -3.15, "asymmetry": 0.95}, "O1": {"Vzz_1e21_V_per_m2": 11.5, "asymmetry": 0.84, "Vzz_axis": "at 19° to its shortest bond (to P)", "isotope": "17O", "quadrupole_coupling_size_MHz": 7.12, "highest_NQR_line_MHz": 1.93}, "O2": {"Vzz_1e21_V_per_m2": 11.8, "asymmetry": 0.7, "Vzz_axis": "at 17° to its shortest bond (to P)", "isotope": "17O", "quadrupole_coupling_size_MHz": 7.33, "highest_NQR_line_MHz": 2.04}, "O3": {"Vzz_1e21_V_per_m2": 11.1, "asymmetry": 0.91, "Vzz_axis": "at 18° to its shortest bond (to P)", "isotope": "17O", "quadrupole_coupling_size_MHz": 6.88, "highest_NQR_line_MHz": 1.85}, "O4": {"Vzz_1e21_V_per_m2": 9.4, "asymmetry": 0.25, "Vzz_axis": "at 13° to its shortest bond (to P)", "isotope": "17O", "quadrupole_coupling_size_MHz": 5.82, "highest_NQR_line_MHz": 1.73}, "O5": {"Vzz_1e21_V_per_m2": 10.2, "asymmetry": 0.16, "Vzz_axis": "at 13° to its shortest bond (to P)", "isotope": "17O", "quadrupole_coupling_size_MHz": 6.29, "highest_NQR_line_MHz": 1.88}, "O6": {"Vzz_1e21_V_per_m2": 9.35, "asymmetry": 0.17, "Vzz_axis": "at 13° to its shortest bond (to P)", "isotope": "17O", "quadrupole_coupling_size_MHz": 5.79, "highest_NQR_line_MHz": 1.73}, "O7": {"Vzz_1e21_V_per_m2": 9.76, "asymmetry": 0.38, "Vzz_axis": "at 16° to its shortest bond (to P)", "isotope": "17O", "quadrupole_coupling_size_MHz": 6.04, "highest_NQR_line_MHz": 1.76}, "O8": {"Vzz_1e21_V_per_m2": 11.7, "asymmetry": 0.72, "Vzz_axis": "at 19° to its shortest bond (to P)", "isotope": "17O", "quadrupole_coupling_size_MHz": 7.26, "highest_NQR_line_MHz": 2.01}}}, "ground_state": {"method": "r²SCAN+U", "program": "our DFT code", "energy_above_hull_meV_per_atom": 110, "magnetic_order": "ferrimagnetic", "kind_of_order_is_decided_in_this_method": false}, "notes_on_the_results": {"notes": ["By Löwdin's projections, O1's p orbital along the axis of Vzz holds 1.52 electrons, and the two across it 1.80 each on average; O2's p orbital along the axis of Vzz holds 1.52 electrons, and the two across it 1.81 each on average; O8's p orbital along the axis of Vzz holds 1.52 electrons, and the two across it 1.81 each on average. These counts move charge from anions to cations, so they compare only between sites with like neighbours, and to about 0.03 electron. In our tests such counts followed large changes of a gradient, but not always those of about 10%.", "The gradient at Ni1, Ni2 and Ni3 is less sure than the known error says. In our repeats of gradients over 0.3 × 10²¹ V/m² that passed our other checks, our DFT code's and VASP's sizes differed by over a quarter at 17 of 48 sites of Ni and 12 of 44 of Ir, against 4% of all others.", "At Ni1, Ni2, Ni3, Fe, Sn1, Sn2, P1 and P2, a coarser mesh of k-points may change the gradient by up to a quarter, or by 0.04 × 10²¹ V/m² where it is small.", "Where the asymmetry is near 1, Vzz's sign and axis say little.", "The remaining notes are on the crystal's structure and ground state.", "The magnetic order is undecided, since the lowest states are too close to rank with confidence.", "The Fe ions lie on a symmetry axis and, by a rough count from the net moment, may have their d level partly filled, and no run started from a Jahn–Teller distortion that alternates from ion to ion. So r²SCAN+U could have missed a gap that needs such a distortion, or an order of the orbitals or charges.", "The electrons with a U may settle in several states, and this is the lowest that a search found in this cell.", "The ground state's Fermi level lies less than 0.1 eV below a gap of about 2.4 eV, with 1 hole between them for every 36 atoms. A functional without exact exchange, or a high symmetry, can spread out a carrier that the real crystal traps.", "The crystal comes out as a metal with its U, which suits insulators: a U favours moments, and an order of charges or orbitals that would open a gap can be missed."]}, "run_times": {"this_property": ["Our DFT code, r²SCAN+U single point with electric field gradients, 2 runs (36 atoms, spin-polarised): 1.7 min (5×5×5 k-mesh) and 2.7 min (6×6×6 k-mesh) on 16 vCPUs (AMD EPYC).", "Our DFT code, r²SCAN+U single point (36 atoms, 6×6×6 k-mesh, spin-polarised): 2.8 min on 16 vCPUs (AMD EPYC).", "Together these used 1.9 vCPU-hours."]}}